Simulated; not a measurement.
{"formula": "Ba2(O2)F6", "space_group": "P-1", "property": "relaxed structure and formation energy", "method": {"name": "r²SCAN", "program": "dft", "known_error": "On oxides and halides in our tests, it missed measured formation enthalpies by 0.07 eV per atom and volumes by 1% on average. Its competing phases and elements may have used any of our builds. Put on one zero, their energies agreed within 0.13 meV per atom in nine of ten, but about one magnetic run in fifty ended in another state."}, "notes": ["DFT took every step of the relaxation. No distortion of lower symmetry was looked for, except any that an order of spins or orbitals brings, so the crystal may be unstable against one.", "The hull is built from a list of measured and predicted phases of these elements, in the same method. Most of those were relaxed by a learned potential and then loosely by DFT, which in a few left the potential's cell as it was.", "A label such as F1 counts that element's sites, in the structure's order.", "The formation energy is relative to bcc Ba, O₂ molecules and F₂ molecules.", "Our list of phases has no other structure of this formula, so none was compared.", "Its gap is called direct or indirect in the zone of the magnetic cell, which is twice as large as the crystal's primitive cell and folds its bands.", "Where the moments lie on non-metals, the gap in r²SCAN can be far narrower than a hybrid functional's.", "r²SCAN can choose the wrong magnetic order, or give one to a crystal that really has none."], "caution": "Some of these results are doubtful; see the notes after them.", "values": {"formation_energy_eV_per_atom": -2.469, "energy_above_hull_meV_per_atom": 71, "cohesive_energy_eV_per_atom": 3.97, "band_gap_eV": 1.36, "gap_is_direct": true, "least_direct_gap_eV": 1.36, "density_g_per_cm3": 4.05, "volume_Å3_per_atom": 17.27, "magnetic_order": "antiferromagnetic", "kind_of_order_is_decided_in_this_method": true, "net_moment_μB_per_formula_unit": 0.0, "dimensions_of_bonding": 3, "is_polar": false, "nearest_neighbours_Å": {"O–O": 1.15, "F–F": 1.95, "O–F": 2.05, "Ba–F": 2.6}, "neighbours": {"Ba": "9 F at 2.60 to 2.83 Å", "O": "1 O at 1.15 Å", "F1": "1 F at 1.95 Å and 2 Ba at 2.72 and 2.78 Å", "F2": "1 F at 2.58 Å and 4 Ba at 2.60 to 2.76 Å", "F3": "1 O at 2.05 Å and 3 Ba (1 at 2.70, 1 at 2.71 and 1 at 2.83 Å)"}, "shortest_distances_of_other_pairs_Å": {"Ba–Ba": 3.85}, "lowest_mixture_of_other_formulas": [{"formula": "BaF2", "space_group": "Fm-3m", "share_of_atoms": 0.6, "formation_energy_eV_per_atom": -4.183, "structure_is_from": "the Materials Project"}, {"formula": "OF", "space_group": "C2", "share_of_atoms": 0.4, "formation_energy_eV_per_atom": -0.075, "structure_is_from": "Alexandria"}], "energy_above_that_mixture_meV_per_atom": 71}, "structure": {"cell": {"a": 4.629, "b": 5.066, "c": 8.08, "alpha": 72.51, "beta": 73.48, "gamma": 89.37}, "sites": [["Ba", "2i", 0.1741, 0.1384, 0.1512], ["O", "2i", 0.4969, 0.5117, 0.5693], ["F", "2i", 0.0119, 0.1971, 0.489], ["F", "2i", 0.2345, 0.6777, 0.0337], ["F", "2i", 0.3559, 0.1521, 0.7829]], "relaxed_in": "r²SCAN", "before_relaxation": {"source": "a calculated one from the Alexandria database", "space_group": "C2/m", "cell": {"a": 14.527, "b": 4.492, "c": 6.472, "beta": 108.58}, "sites": [["Ba", "4i", 0.1829, 0, 0.1998], ["O", "4i", 0.4603, 0, 0.435], ["F", "4i", 0.0131, 0, 0.8576], ["F", "4i", 0.236, 0, 0.8488], ["F", "4i", 0.3454, 0, 0.5634]]}}, "notes_on_the_results": {"notes": ["The crystal's relaxation began in space group C2/m with 10 atoms in the primitive cell, and didn't keep that symmetry.", "Through its 9 F, Ba shares faces with 2 Ba, edges with 5 Ba, and corners with 2 Ba. That count leaves out O.", "Started from a learned potential's guess instead, DFT relaxes the crystal into another form, which isn't clearly lower."]}, "run_times": {"relaxation_and_ground_state": ["The learned potential PET-MAD, first guess at the structure, which DFT may not use (10 atoms): 16 s on 4 vCPUs (AMD EPYC).", "r²SCAN single point, 18 runs: from 6 s (10 atoms, 36 k-points, light settings) to 21 s (20 atoms, 24 k-points, spin-polarised, light settings) on 4 vCPUs (AMD EPYC), summing to 4.0 min.", "r²SCAN single point, 8 runs (20 atoms, spin-polarised, light settings): from 6 s (24 k-points) to 11 s (64 k-points) on 16 vCPUs, summing to 67 s.", "r²SCAN relaxation, 12 runs: from 6 s (10 atoms, 60 k-points, spin-polarised, 2 steps) to 67 s (20 atoms, 128 k-points, spin-polarised, 7 steps) on 16 vCPUs (AMD EPYC), summing to 3.3 min.", "r²SCAN single point (10 atoms, 36 k-points, spin-polarised, light settings): 24 s on 4 vCPUs (AMD EPYC).", "r²SCAN single point with band energies, 2 runs (20 atoms, 128 k-points, spin-polarised): 22 s (bands at 7 k-points) and 49 s (bands at 112 k-points) on 16 vCPUs (AMD EPYC).", "Together these used 1.8 vCPU-hours."]}}